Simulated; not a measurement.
{"what": "Modifying a surface, as before an etch: O replaced by 2 Cl, on bare anatase TiO₂(101)", "coverage": "1 exchange in the cell, which is 0.9 per nm², or 1/6 for each (1×1) cell of the unreconstructed face", "series": "The coverage changes, through 1, 2, 3, 4, 6 and 9 in the cell.", "method": "Plane-wave PAW DFT in our DFT code, with a smooth cutoff centred on 570 eV, a Γ-centred 2×2 mesh, a dipole correction, and Gaussian smearing of 0.02 eV, extrapolated to zero. Slabs and gases were relaxed in r²SCAN+rVV10. RPBE, rev-vdW-DF2 and HSE06 are single points on the r²SCAN+rVV10 structures and lattice, and of those only rev-vdW-DF2 has dispersion. The cell keeps the untreated lattice, so a modified layer can be strained. Energies have no zero-point, thermal or spin–orbit terms, and none is a barrier. Each slab's energy had a search for lower electronic states, spin-polarised ones included (a lighter one in HSE06). Each gas is the lowest of a few shapes, in each functional's own lowest spin, which needn't be the measured ground state.", "starting_surface": "Ti₄₈O₉₆, over 116.0 Å². The slab was cut from the bulk crystal, with 4 corrugated layers, of which the lowest is held. Its back is bare and relaxed.", "search": "Basin hopping with short anneals, on the learned potentials PET-MAD-XS and PET-MAD-S (1.6), which have no spin, tried 5,833 structures, with the added atoms on the surface, in its bonds and beneath it. The lowest structures with other added elements were also tried here, first on a learned potential. The surface's own atoms could move, but none was added or lost beyond the exchange, which fixes only the net composition. A structure didn't count if a molecule had come off, if two like added atoms had bonded, if one lay among the held atoms, or if it stood over 6 Å above the starting top. DFT calculated 6 of them and relaxed 5, with PET-MAD-S choosing the optimiser's steps. The lowest in this cell needn't be the real surface's form, nor one that it can reach.", "known_errors": "This surface's values haven't been checked against measurements. On elemental metals, r²SCAN+rVV10 overbound 14 measured adatoms by a mean 12% of their bonds (0.41 eV), and RPBE erred by 5%. Against nine measured enthalpies of reactions among main-group gases, the bare electronic energies were off by a mean 2% (0.16 eV) in r²SCAN+rVV10, 8% in RPBE, 5% in rev-vdW-DF2 and 2% in HSE06. Against four of tungsten's fluorides, which also lack spin–orbit coupling, r²SCAN+rVV10 overbound by a mean 7% (0.9 eV). Removal energies haven't been checked against measurements, and aren't etch rates. They can jump by several eV between coverages, with how well the hole heals. Of about 1,600 whose remaining atoms another calculation also reached, a fifth were over 10% lower with the rest in its lowest known form. RPBE's removal energies can be far below the others'. In one test each on Si, TiN and HfO₂, relaxing the slabs in RPBE at its own volume raised them by 1, 5 and 19% (up to 0.65 eV), which closed under a fifth of that difference. A second search, twice as hard and from another seed, ended over 0.05 eV a cell above or below the first in 3 of 78 plain overlayers, and in 33 of 76 rebuilt layers. Those 33 differed by a median 3% of the mean reaction energy (0.04 eV), and four by over 10%. On the same structures and one k-point, VASP differed from our DFT code by a mean 0.7% in both 173 reaction energies (0.01 eV) and 100 removal energies (0.03 eV).", "lowest_structure_in_r²SCAN+rVV10": "The added atoms lie on the surface, and break none of its back bonds.", "reaction_energies_eV (negative is downhill)": [{"reaction": "O(surface) + 2 HCl(g) → 2 Cl(surface) + H₂O(g)", "mean_from_the_starting_surface": {"r²SCAN+rVV10": -1.03, "RPBE": -0.38, "rev-vdW-DF2": -0.85, "HSE06": -0.71}, "methods_on_its_sign": "they agree"}, {"reaction": "O(surface) + Cl₂(g) → 2 Cl(surface) + 1/2 O₂(g)", "mean_from_the_starting_surface": {"r²SCAN+rVV10": -0.46, "RPBE": 0.17, "rev-vdW-DF2": -0.15, "HSE06": -0.06}, "methods_on_its_sign": "they disagree, though the two with dispersion agree"}], "the_modified_layer": {"about": "All in r²SCAN+rVV10, as means over each group. For the surface's own atoms, two numbers are the values before and after the modification. Bonds are judged by distance. A back bond joins two of the starting surface's atoms, other than H and terminal groups, and counts as broken once it's 25% longer or another atom has gone into it. ICOHP (more negative for a stronger covalent bond, and not a bond energy) and the bond order ICOBI come from our DFT code's own, still provisional projection, and compare only between bonds of the same elements. Bader's charges are left out where their basins are in doubt. Löwdin's depend on the projection, and show only trends.", "added_atoms": [{"atoms": "1 Cl, bonded to 2 Ti", "height_over_those_Å": 1.89, "Bader_charge_e": -0.6, "Löwdin_charge_e": -0.29, "Cl–Ti": {"length_Å": 2.466, "range_Å": [2.33, 2.6], "ICOHP_eV": -2.77, "ICOBI": 0.5}}, {"atoms": "1 Cl, bonded to 1 Ti", "height_over_those_Å": 2.08, "Bader_charge_e": -0.54, "Löwdin_charge_e": -0.3, "Cl–Ti": {"length_Å": 2.233, "ICOHP_eV": -4.66, "ICOBI": 0.99}}], "lowest_and_highest_added_atom_over_the_starting_top_Å": [0.61, 1.65], "mean_distance_to_the_nearest_like_added_atom_Å": {"Cl": 3.43}, "the_surface's_atoms": [{"atoms": "3 Ti, bonded to 1 Cl of the added atoms", "rise_Å": 0.06, "Bader_charge_e": [2.31, 2.3], "change_of_Löwdin_charge_e": -0.05, "back_bonds_an_atom": {"before": 5.3, "kept": 4.7, "lost_in_the_exchange": 0.7}, "kept_back_bonds": {"to": "O", "length_Å": [1.95, 1.945], "ICOHP_eV": [-4.33, -4.39], "ICOBI": [0.656, 0.672]}}], "broken_back_bonds_in_the_cell": 0}, "levels_eV": {"about": "The edges are the highest filled and lowest empty levels on the mesh, from the vacuum over the top face. The whole slab's are often states of its untreated back. They are a thin slab's, which may be surface states, and aren't the bulk's ionisation energy or electron affinity.", "edges": {"r²SCAN+rVV10": {"before": {"whole_slab": [-7.74, -5.0]}, "after": {"whole_slab": [-7.95, -5.45]}}, "HSE06": {"before": {"whole_slab": [-8.47, -4.59]}, "after": {"whole_slab": [-8.55, -5.07]}}}, "rise_of_the_vacuum_level_over_the_held_atoms'_potential": {"r²SCAN+rVV10": 0.46, "RPBE": 0.46, "rev-vdW-DF2": 0.41, "HSE06": 0.49}}, "other_structures": {"others_that_r²SCAN+rVV10_relaxed_to_within_0.01_to_0.2_eV_a_cell": 3, "some_with_other_sites_or_bonds (which needn't be the next lowest)": [{"r²SCAN+rVV10_energy_above_this_one_eV_a_cell": 0.79, "added_atoms": "1 Cl bonded to 1 Ti; 1 Cl bonded to 3 Ti. Broken bonds of the surface's own: 1."}]}, "structure": {"about": "Relaxed in r²SCAN+rVV10, in Cartesian Å, and without its 102 deepest atoms.", "cell": [[11.325, 0.0, 0.0], [0.0, 10.247, 0.0], [0.0, 0.0, 32.0]], "added": ["Cl 3.77 5.29 16.46", "Cl 5.70 2.66 15.41"], "others": ["O 3.77 7.85 14.87", "O 11.32 7.75 14.80", "O 9.42 2.63 14.80", "O 7.55 7.77 14.80", "O 1.88 2.65 14.78", "Ti 3.75 6.10 14.38", "O 9.44 5.63 14.17", "O 11.32 0.53 14.14", "O 3.78 0.55 14.11", "O 7.55 0.52 14.11", "O 1.85 5.67 14.09", "O 5.68 5.71 14.05", "Ti 7.58 6.17 13.93", "Ti 9.44 1.04 13.93", "Ti 11.32 6.16 13.93", "Ti 1.89 1.05 13.92", "Ti 5.64 0.91 13.87", "O 1.88 9.32 13.41", "O 3.78 4.21 13.40", "Ti 0.01 8.93 13.40", "O 9.44 9.32 13.39", "Ti 9.43 3.80 13.39", "O 7.54 4.20 13.39", "Ti 3.73 8.87 13.38", "Ti 7.59 8.93 13.38", "O 11.31 4.19 13.38", "Ti 1.88 3.83 13.37", "O 5.66 9.34 13.36", "Ti 5.62 4.00 13.18", "O 3.75 7.12 12.51", "O 5.65 2.05 12.51", "O 11.29 7.11 12.43", "O 9.45 1.98 12.42", "O 7.61 7.10 12.42", "O 1.88 1.98 12.41", "O 3.76 9.36 11.38", "O 0.00 9.35 11.35", "O 7.56 9.35 11.35", "O 9.43 4.23 11.34", "O 1.89 4.22 11.34", "O 5.66 4.26 11.34"]}, "run_times": ["r²SCAN+rVV10 relaxation of the starting surface in our DFT code, with other functionals' single points (144 atoms): 764 s on 16 vCPUs (AMD EPYC).", "r²SCAN+rVV10 relaxations of a gas in our DFT code, with other functionals' single points, 4 runs (2 to 3 atoms): 93 to 800 s each on 8 vCPUs (AMD EPYC).", "relaxations with the treatment undone, on the learned potential PET-MAD-S (1.6): 179 s on 16 vCPUs (AMD EPYC).", "HSE06 single points in our DFT code, from r²SCAN+rVV10's states (144 atoms): 64 s on one H100.", "basin hopping on the learned potentials PET-MAD-XS and PET-MAD-S (1.6), 2 runs (145 atoms): 1,504 to 1,782 s each on 16 vCPUs (AMD EPYC).", "r²SCAN+rVV10 relaxations of a coverage's candidates in our DFT code, with other functionals' single points (145 atoms): 1,555 s on 16 vCPUs (AMD EPYC).", "relaxations with a learned potential, and not DFT (145 atoms): 1 s on one shared H100.", "a look for atoms to remove, on the learned potential PET-MAD-S (1.6): 1 s on 16 vCPUs (AMD EPYC).", "HSE06 single points in our DFT code, from r²SCAN+rVV10's states (145 atoms): 62 s on one H200."]}